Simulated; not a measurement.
{"material": "amorphous SiO₂/largely crystalline HfO₂ with an oxide layer of 75% Lu and 25% Pm", "family": "dipole layers between amorphous silica and largely crystalline hafnia", "design": {"dopant": "Pm", "codopant": "Lu", "share": 75}, "added_cations_1e14_per_cm2": {"Lu": 5.44, "Pm": 1.81}, "method": "Learned potentials made this structure. NEP89 quenched the two films, and PET-MAD relaxed them, and then, with every mass set to 25 u, melted the middle of the stack at 5000 K, held it at 3200 K for 4.5 ps, cooled it to 1400 K in 9 ps and then to 100 K, and relaxed it. r²SCAN in our DFT code at 500 eV (PAW, Γ point, dipole correction) then relaxed it for up to 12 steps, towards 0.12 eV/Å. Atoms tagged 0 stayed where the potentials put them, and those tagged 2 moved as one body. The undoped stacks' and crystalline oxides' values were calculated beforehand in our DFT code, with the same PAW files. A threshold shift is the vacuum step of a blank, which is the same stack with a layer of HfO₂, less this stack's. The learned potential is poor for open 4f shells, so it melted La in place of Pm, and only the DFT relaxation tells the two apart. There Pm is trivalent, with its 4f electrons held in the core, so their levels are left out of the gap.", "check_against_measurements": "This method missed its check: for six elements, differences between mean shifts were 0.32 V off, where 0.25 was allowed and predicting no change gives 0.44. That supports a large change's direction, and not its size. The other quantities are unchecked. No measured shift was compared for Lu. No measured shift was compared for Pm.", "limits": "There is no silicon channel, gate metal or fixed charge, and the layer was put at the interface by hand. The potentials have no explicit long-range electrostatics. PET-MAD's energies favour large dipoles more than r²SCAN's do, so it probably exaggerates differences between layers. The slab's free faces can set its gap. The melt's height is fixed by an assumed volume for each oxide, which the added thickness mostly repeats.", "note": "This is one small glass. Its step scatters from glass to glass by 0.6 to 1.2 V, depending on the layer, so only the mean of many is a prediction. A state's shares are as our DFT code divides it among the atoms, and another division would give other shares.", "caution": "Some of these results are doubtful; see the notes after them.", "zero_of_the_shifts": "The blank only adds HfO₂ to HfO₂, which should shift nothing, yet its vacuum step lies 0.26 ± 0.05 V from that of the stack with no layer, for an unknown cause. So the zero of these shifts is unsure by about that much, and those from the blank were mostly more negative than the measured ones.", "threshold_shift_of_all_cells_V": {"mean": -0.288, "standard_error": 0.068, "cells": 128, "mean_from_the_stack_with_no_layer": -0.024}, "r2SCAN": {"vacuum_step_hafnia_less_silica_eV": 0.27, "slab_gap_eV": 3.366, "highest_filled_state_shares": {"O": 0.96, "Si": 0.0, "Hf": 0.04, "Lu": 0.0, "Pm": 0.0}, "lowest_empty_state_shares": {"O": 0.54, "Si": 0.43, "Hf": 0.0, "Lu": 0.01, "Pm": 0.02}, "threshold_shift_V": -1.914, "largest_force_left_eV_per_angstrom": 0.075, "dopants": {"Lu": {"effective_coordination_number": 4.96, "oxygen_bond_angstrom": 2.169, "share_of_its_oxygens_on_Si": 0.48, "share_of_its_oxygens_on_Hf": 0.52}, "Pm": {"effective_coordination_number": 5.62, "oxygen_bond_angstrom": 2.379, "share_of_its_oxygens_on_Si": 0.67, "share_of_its_oxygens_on_Hf": 0.5}}, "Si_O_Si_bridges": 39, "oxygens_on_one_Si": 17, "O_O_bonds": 0}, "structure_from_the_learned_potentials": {"cell_angstrom": [10.5, 10.5, 29.0], "elements": "O Si Si O O Si Si O O Si O O Si O O O O O Si O O O O O O O O O Si O O Si O O O Si Si O O O Si O O O Si O O Si O O Si Si Si O Si O O O O Si O O Si Si Si O Si Si O O O O O O Hf O Hf Hf O O O O Hf Hf O Hf O O O O O O Hf Hf O O Hf Hf O O Hf O O Hf Hf O O O O Hf Hf O O Hf O O Hf O O O O O Hf O O Hf O Hf O Hf O O O O Hf O O O Hf O O O O Hf Lu Lu O Pm Lu O O O O O O O O Pm O O O Lu Lu Lu", "tags": "01110100000101101000111101010101000000001111011110100011100101011101100111221122212122111222121122112212222111121121112212121211122222121122112111111111111111111111", "positions_angstrom": [[0.079, 10.281, 7.616], [9.899, 2.629, 10.225], [7.216, 5.745, 10.696], [0.736, 3.535, 9.762], [1.404, 2.57, 7.413], [7.061, 3.259, 9.062], [5.028, 10.358, 6.981], [2.867, 2.865, 5.302], [10.083, 4.404, 7.636], [9.795, 4.608, 6.025], [2.537, 8.238, 8.385], [8.613, 3.198, 9.476], [1.362, 2.436, 5.791], [6.671, 2.194, 15.196], [4.682, 0.351, 10.99], [9.0, 10.304, 5.457], [9.024, 9.211, 9.494], [5.268, 10.115, 8.56], [1.043, 3.939, 8.212], [8.203, 4.44, 5.673], [8.358, 6.83, 10.161], [5.996, 6.762, 10.863], [6.074, 1.932, 12.595], [10.012, 5.978, 14.913], [4.459, 1.349, 6.677], [9.637, 9.281, 14.62], [0.972, 0.906, 5.401], [4.151, 8.307, 10.441], [0.024, 10.211, 5.979], [7.556, 5.185, 12.164], [4.045, 9.175, 6.448], [5.209, 1.898, 11.202], [6.815, 3.069, 7.457], [0.403, 8.743, 5.458], [2.076, 5.134, 7.818], [9.358, 0.05, 8.669], [3.682, 5.298, 8.039], [0.218, 3.483, 5.264], [10.279, 6.094, 5.575], [7.656, 1.917, 5.338], [4.402, 6.708, 10.796], [1.562, 5.702, 13.427], [8.469, 8.353, 12.151], [4.019, 2.941, 11.293], [0.621, 7.326, 6.198], [3.834, 5.694, 9.607], [9.954, 8.696, 17.623], [5.148, 9.586, 10.111], [6.674, 9.192, 10.445], [2.228, 7.192, 5.987], [0.282, 9.677, 13.507], [4.264, 2.882, 6.148], [7.805, 0.562, 6.202], [8.265, 0.832, 7.748], [10.396, 2.022, 13.076], [6.2, 2.206, 9.92], [6.706, 4.779, 9.497], [6.435, 10.212, 6.198], [4.238, 3.925, 7.406], [1.166, 5.786, 14.991], [4.31, 6.599, 7.286], [1.063, 6.829, 10.325], [3.308, 7.849, 6.996], [6.018, 1.2, 14.071], [1.26, 7.462, 8.955], [9.995, 1.091, 9.747], [7.058, 3.302, 5.886], [8.078, 8.433, 10.593], [4.035, 5.976, 12.182], [5.545, 3.432, 5.269], [0.199, 7.421, 7.782], [2.775, 2.118, 16.575], [9.677, 0.337, 19.964], [6.62, 10.254, 14.031], [4.271, 3.754, 22.21], [0.389, 3.757, 23.685], [5.432, 9.058, 19.562], [2.664, 8.078, 17.436], [5.686, 5.509, 21.727], [3.156, 5.504, 21.922], [2.83, 0.253, 23.733], [1.496, 7.124, 15.946], [6.934, 2.003, 23.311], [0.774, 6.035, 19.672], [8.408, 5.505, 21.922], [6.935, 9.003, 23.311], [8.665, 0.577, 17.213], [0.396, 5.447, 17.812], [4.494, 1.215, 14.669], [8.08, 7.253, 23.734], [5.64, 3.757, 23.682], [5.683, 2.007, 21.725], [1.851, 3.782, 17.564], [1.686, 9.002, 23.312], [0.736, 8.42, 12.663], [6.244, 5.65, 18.85], [1.685, 5.503, 23.313], [4.272, 7.255, 22.212], [4.192, 6.798, 17.438], [1.845, 7.559, 19.1], [1.685, 2.003, 23.31], [0.389, 0.257, 23.684], [7.49, 3.161, 18.953], [9.522, 3.754, 22.21], [9.521, 7.256, 22.211], [0.388, 7.259, 23.686], [0.434, 2.008, 21.727], [9.765, 3.888, 20.092], [1.9, 10.049, 17.301], [8.055, 5.127, 19.377], [4.276, 5.448, 19.164], [3.158, 9.003, 21.922], [1.614, 4.403, 15.669], [4.855, 3.106, 16.036], [8.081, 0.253, 23.733], [0.049, 2.623, 17.636], [8.444, 9.786, 18.662], [2.013, 1.975, 19.145], [2.83, 7.251, 23.735], [3.157, 2.006, 21.921], [4.449, 7.324, 20.11], [8.407, 9.005, 21.922], [3.315, 0.768, 18.172], [2.831, 3.753, 23.736], [9.348, 6.739, 19.908], [9.521, 0.255, 22.209], [4.34, 0.401, 20.022], [5.951, 2.062, 19.6], [8.006, 7.656, 16.061], [4.27, 0.255, 22.21], [5.638, 0.258, 23.683], [0.436, 5.509, 21.728], [8.407, 2.005, 21.921], [5.638, 7.258, 23.686], [9.674, 6.881, 16.741], [0.435, 9.008, 21.726], [1.41, 10.313, 14.541], [3.908, 4.242, 17.446], [6.936, 5.503, 23.312], [5.686, 9.007, 21.728], [4.213, 9.386, 17.968], [4.694, 3.65, 20.089], [8.081, 3.753, 23.735], [0.089, 2.072, 19.591], [10.479, 10.332, 16.311], [2.494, 1.57, 14.59], [5.992, 7.056, 14.521], [8.503, 2.991, 16.416], [5.795, 5.257, 13.639], [6.207, 4.612, 15.773], [9.734, 2.852, 11.816], [4.089, 3.841, 14.234], [10.33, 0.462, 12.597], [8.377, 5.428, 17.441], [1.456, 2.57, 13.044], [2.274, 4.726, 19.373], [6.882, 0.202, 19.624], [10.165, 6.539, 12.281], [9.846, 2.165, 14.586], [6.973, 8.365, 18.526], [5.098, 1.791, 17.762], [7.553, 8.502, 14.16], [6.299, 6.563, 16.744], [2.872, 4.173, 12.54]]}, "structure_after_r2SCAN": {"cell_angstrom": [10.5, 10.5, 29.0], "elements": "O Si Si O O Si Si O O Si O O Si O O O O O Si O O O O O O O O O Si O O Si O O O Si Si O O O Si O O O Si O O Si O O Si Si Si O Si O O O O Si O O Si Si Si O Si Si O O O O O O Hf O Hf Hf O O O O Hf Hf O Hf O O O O O O Hf Hf O O Hf Hf O O Hf O O Hf Hf O O O O Hf Hf O O Hf O O Hf O O O O O Hf O O Hf O Hf O Hf O O O O Hf O O O Hf O O O O Hf Lu Lu O Pm Lu O O O O O O O O Pm O O O Lu Lu Lu", "tags": "01110100000101101000111101010101000000001111011110100011100101011101100111221122212122111222121122112212222111121121112212121211122222121122112111111111111111111111", "positions_angstrom": [[0.079, 10.281, 7.616], [9.912, 2.626, 10.243], [7.286, 5.762, 10.538], [0.741, 3.523, 9.753], [1.404, 2.57, 7.413], [7.084, 3.241, 9.04], [5.028, 10.358, 6.981], [2.867, 2.865, 5.302], [10.083, 4.404, 7.636], [9.795, 4.608, 6.025], [2.537, 8.238, 8.385], [8.621, 3.211, 9.505], [1.362, 2.436, 5.791], [6.928, 2.42, 14.918], [4.718, 0.37, 11.004], [9.0, 10.304, 5.457], [9.051, 9.186, 9.424], [5.268, 10.115, 8.56], [1.043, 3.939, 8.212], [8.203, 4.44, 5.673], [8.417, 6.83, 9.979], [6.078, 6.802, 10.647], [6.141, 2.119, 12.414], [10.136, 6.18, 14.59], [4.459, 1.349, 6.677], [9.853, 9.307, 14.409], [0.972, 0.906, 5.401], [4.199, 8.336, 10.438], [0.024, 10.211, 5.979], [7.682, 5.238, 11.998], [4.045, 9.175, 6.448], [5.215, 1.94, 11.09], [6.815, 3.069, 7.457], [0.403, 8.743, 5.458], [2.076, 5.134, 7.818], [9.358, 0.05, 8.669], [3.682, 5.298, 8.039], [0.218, 3.483, 5.264], [10.279, 6.094, 5.575], [7.656, 1.917, 5.338], [4.486, 6.741, 10.736], [1.63, 5.824, 13.087], [8.548, 8.278, 12.016], [3.993, 2.946, 11.097], [0.621, 7.326, 6.198], [3.842, 5.708, 9.6], [10.126, 8.92, 17.316], [5.189, 9.615, 10.115], [6.729, 9.243, 10.414], [2.228, 7.192, 5.987], [0.469, 9.665, 13.253], [4.264, 2.882, 6.148], [7.805, 0.562, 6.202], [8.265, 0.832, 7.748], [10.55, 1.998, 13.014], [6.193, 2.157, 9.795], [6.701, 4.762, 9.412], [6.435, 10.212, 6.198], [4.238, 3.925, 7.406], [1.294, 5.979, 14.666], [4.31, 6.599, 7.286], [1.082, 6.641, 10.234], [3.308, 7.849, 6.996], [6.291, 1.359, 13.868], [1.27, 7.43, 8.945], [9.981, 1.094, 9.742], [7.058, 3.302, 5.886], [8.096, 8.405, 10.489], [4.222, 6.0, 12.128], [5.545, 3.432, 5.269], [0.199, 7.421, 7.782], [2.939, 2.265, 16.229], [9.842, 0.506, 19.645], [7.018, 10.486, 13.688], [4.452, 3.929, 21.88], [0.57, 3.932, 23.354], [5.583, 9.225, 19.247], [2.823, 8.262, 17.09], [5.868, 5.684, 21.397], [3.338, 5.679, 21.592], [3.012, 0.428, 23.403], [1.655, 7.31, 15.589], [7.116, 2.178, 22.98], [0.957, 6.215, 19.341], [8.589, 5.68, 21.592], [7.117, 9.178, 22.98], [8.775, 0.775, 16.955], [0.592, 5.647, 17.473], [4.828, 1.195, 14.569], [8.261, 7.428, 23.404], [5.821, 3.932, 23.352], [5.865, 2.182, 21.395], [1.992, 3.958, 17.218], [1.867, 9.177, 22.982], [0.807, 8.438, 12.325], [6.403, 5.766, 18.542], [1.866, 5.678, 22.983], [4.453, 7.429, 21.881], [4.329, 6.955, 17.125], [2.003, 7.745, 18.748], [1.866, 2.178, 22.98], [0.571, 0.432, 23.354], [7.66, 3.288, 18.562], [9.704, 3.929, 21.88], [9.703, 7.431, 21.88], [0.57, 7.434, 23.356], [0.616, 2.183, 21.397], [9.92, 4.05, 19.758], [2.06, 10.244, 16.934], [8.235, 5.284, 19.049], [4.425, 5.608, 18.852], [3.339, 9.178, 21.592], [1.774, 4.607, 15.332], [5.024, 3.222, 15.823], [8.262, 0.428, 23.403], [0.207, 2.782, 17.319], [8.606, 9.936, 18.366], [2.172, 2.126, 18.828], [3.011, 7.426, 23.405], [3.338, 2.181, 21.591], [4.615, 7.486, 19.782], [8.588, 9.18, 21.592], [3.461, 0.922, 17.859], [3.012, 3.928, 23.406], [9.519, 6.906, 19.539], [9.702, 0.43, 21.879], [4.496, 0.577, 19.698], [6.115, 2.211, 19.292], [8.149, 7.84, 15.885], [4.452, 0.43, 21.879], [5.82, 0.433, 23.353], [0.618, 5.684, 21.398], [8.589, 2.18, 21.59], [5.82, 7.432, 23.356], [9.858, 7.094, 16.452], [0.617, 9.182, 21.396], [1.654, 10.284, 14.213], [4.041, 4.39, 17.148], [7.117, 5.678, 22.982], [5.867, 9.182, 21.397], [4.365, 9.55, 17.645], [4.871, 3.807, 19.758], [8.262, 3.928, 23.405], [0.261, 2.23, 19.281], [10.618, 10.616, 15.984], [2.826, 1.484, 14.298], [6.185, 7.171, 14.267], [8.622, 3.098, 16.297], [5.964, 5.322, 13.486], [6.336, 4.755, 15.581], [9.784, 2.872, 11.834], [4.251, 3.823, 14.001], [10.46, 0.484, 12.421], [8.588, 5.551, 17.129], [1.592, 2.568, 12.929], [2.42, 4.882, 19.053], [7.036, 0.361, 19.314], [10.189, 6.568, 12.109], [10.046, 2.05, 14.545], [7.126, 8.506, 18.253], [5.258, 1.92, 17.466], [7.731, 8.64, 13.986], [6.459, 6.717, 16.51], [2.952, 4.225, 12.42]]}, "notes_on_the_results": {"known_limit": "Where our DFT code holds a lanthanide's 4f shell in the core, it uses pslibrary's PAW files with an added f projector. That projector was set by agreement with VASP, so a repeat in VASP isn't wholly independent. "}, "run_times": ["melt and quench of 2 cells with the learned potential PET-MAD, 64 runs (164 atoms): 2,552 to 5,030 s each on 4 vCPUs (AMD EPYC, Intel Xeon).", "r²SCAN relaxation in our DFT code, 128 runs (164 atoms): 147 to 1,136 s each on 16 vCPUs (AMD EPYC, Intel Xeon).", "HSE06 single point in our DFT code, 4 runs (164 atoms): 464 to 1,301 s each on 16 vCPUs (AMD EPYC, Intel Xeon)."]}